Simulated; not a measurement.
{"formula": "Ta2VB6", "space_group": "P6/mmm", "property": "altermagnetism and spin splitting", "method": {"name": "r²SCAN", "program": "dft", "known_error": "Its classing of a given order agreed with a second analysis for all 137 antiferromagnets in our tests, so it is as sure as the calculated order and structure."}, "notes": ["The values leave out spin–orbit coupling."], "caution": "The crystal's structure or ground state is in some doubt; see the notes after the results.", "structure": {"cell": {"a": 3.06, "c": 9.638}, "sites": [["Ta", "2e", 0, 0, 0.3274], ["V", "1a", 0, 0, 0], ["B", "2d", "1/3", "2/3", 0.5], ["B", "4h", "1/3", "2/3", 0.1551]], "relaxed_in": "r²SCAN", "starting_structure": "a calculated one, made by putting other elements into a structure from the Materials Project or the Crystallography Open Database and relaxing it with the learned potential PET-OMat"}, "values": {"is_altermagnet": false, "largest_spin_moment_within_a_sphere_μB": 0.43}, "ground_state": {"method": "r²SCAN", "program": "dft", "energy_above_hull_meV_per_atom": 48, "magnetic_order": "antiferromagnetic", "kind_of_order_is_decided_in_this_method": false}, "notes_on_the_results": {"notes": ["In the calculated order, spins are opposed in 2/3 of the V–V pairs at 3.06 Å. The real crystal's pattern can be another.", "It isn't an altermagnet, since a translation takes one spin's atoms to the other's, which makes the two spins' bands the same at every k-point. None of the orders that were searched is one.", "The remaining notes are on the crystal's structure and ground state.", "Another structure of this formula, one from Alexandria in space group P6/mmm too but with its atoms arranged differently, lies 5 meV per atom below the crystal.", "The magnetic order is undecided, since the lowest states are too close to rank with confidence. Only some starts reach its moments, and DFT often gives such a metal moments that the real one lacks, so this one's may not be real."]}}